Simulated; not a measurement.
{"formula": "Sr3Pd3Sn", "space_group": "Cmcm", "property": "electric field gradients and quadrupole couplings", "method": {"name": "r²SCAN", "program": "our DFT code", "known_error": "In our tests on 74 crystals, 83 quadrupole couplings of various elements lay typically 10% from the measured ones, and within 25% four times in five, though small ones can be far off."}, "notes": ["The gradients are for atoms at rest. Vzz is the tensor's principal value of largest size. A coupling is the size of eQVzz/h, for the isotope's tabulated quadrupole moment Q (Stone, IAEA, INDC(NDS)-0833, 2021). A site's number counts its element's sites in the structure's order.", "Spin–orbit coupling is left out, which can move the gradients at and beside Sn. In our tests it moved some heavy elements' by next to nothing, and Bi's in Bi₂Se₃ by over half."], "caution": "Some of these results are doubtful; see the notes after them.", "structure": {"cell": {"a": 4.456, "b": 11.31, "c": 14.643}, "sites": [["Sr", "4c", 0, 0.0054, 0.25], ["Sr", "8f", 0, 0.2862, 0.1035], ["Pd", "4c", 0, 0.7039, 0.25], ["Pd", "8f", 0, 0.4258, 0.5909], ["Sn", "4a", 0, 0, 0]], "relaxed_in": "r²SCAN", "starting_structure": "a calculated one from the Alexandria database"}, "values": {"sites": {"Sr1": {"Vzz_1e21_V_per_m2": 2.57, "asymmetry": 0.71, "isotope": "87Sr", "quadrupole_coupling_size_MHz": 18.9, "highest_NQR_line_MHz": 3.02}, "Sr2": {"Vzz_1e21_V_per_m2": 6.43, "asymmetry": 0.5, "isotope": "87Sr", "quadrupole_coupling_size_MHz": 47.4, "highest_NQR_line_MHz": 7.74}, "Pd1": {"Vzz_1e21_V_per_m2": 8.93, "asymmetry": 0.99, "isotope": "105Pd", "quadrupole_coupling_size_MHz": 142, "highest_NQR_line_MHz": 37.8}, "Pd2": {"Vzz_1e21_V_per_m2": 8.13, "asymmetry": 0.34, "Vzz_axis": "at 89° to its shortest bond (to Sn)", "isotope": "105Pd", "quadrupole_coupling_size_MHz": 130, "highest_NQR_line_MHz": 38.1}, "Sn": {"Vzz_1e21_V_per_m2": -3.48, "asymmetry": 0.08}}}, "ground_state": {"method": "r²SCAN", "program": "our DFT code", "energy_above_hull_meV_per_atom": 47, "magnetic_order": "none"}, "notes_on_the_results": {"notes": ["By Löwdin's projections, Pd1's d orbitals hold 9.45 electrons, and dxy + dx²−y² − (dxz + dyz)/2 − dz² is −0.02, with z along the axis of Vzz; Pd2's d orbitals hold 9.43 electrons, and dxy + dx²−y² − (dxz + dyz)/2 − dz² is −0.07, with z along the axis of Vzz. These counts move charge from anions to cations, so they compare only between sites with like neighbours, and to about 0.03 electron. A positive imbalance makes Vzz more positive, but uneven p orbitals, which aren't counted, often outweigh it.", "The gradient at Pd1 and Pd2 is what is left of large parts that cancel. In our repeats of gradients over 0.3 × 10²¹ V/m² that passed our other checks, our DFT code's and VASP's sizes differed by over a quarter at 3 of 36 sites of Pd and 12 of 55 of Pt.", "At Sr1, Sr2 and Sn, a coarser mesh of k-points may change the gradient by up to a quarter, or by 0.04 × 10²¹ V/m² where it is small.", "Where the asymmetry is near 1, Vzz's sign and axis say little."]}, "run_times": {"this_property": ["Our DFT code, r²SCAN single point with electric field gradients, 2 runs (14 atoms): 15 s (480 k-points) and 20 s (288 k-points) on 16 vCPUs (AMD EPYC).", "Our DFT code, r²SCAN single point (14 atoms, 288 k-points): 21 s on 16 vCPUs (AMD EPYC).", "Together these used 15 vCPU-minutes."]}}